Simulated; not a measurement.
{"formula": "CaAu6Ge2", "space_group": "P4/mmm", "property": "orbital make-up of the electronic states", "method": {"name": "r²SCAN, with Löwdin's projections of the states", "program": "our DFT code", "known_error": "In our tests on 61 crystals, our DFT code and VASP agreed within 0.05 eV on a centre and 1 point on a share nine times in ten, but another choice of orbitals often changes a share by 10 to 60% of itself, and typically moves a centre by 0.1 eV, or by 0.3 for an early metal's d and 0.7 for a metal's p."}, "notes": ["Our DFT code projects the states on free atoms' orbitals, made orthogonal by Löwdin's method, and our own script averages over energy, so counts and shares are approximate.", "A shell's centre is the mean energy of the middle 80% of its filled states, over all its element's atoms, and its marks are the means around their 10% and 90% points. Its count includes its share of the bonds, so a formally empty shell has one too.", "Energies are from the Fermi level, and states are counted down to −12 eV, or −17 for Ge 4s and Ge 4p. A shell may have gaps between its marks, so its centre is a mean and needn't be a level. Weight in a distant band can pull a mark far out, and the centre too.", "Densities of states are of both spins, and are converged to about 5%, except beside narrow peaks and in dips. Those at the Fermi level are averaged over about 0.1 eV, so beside a steep edge they take in its tail.", "The rest of the states lies in shells that aren't named, such as most elements' outer s, or in no orbital, as between the atoms. Most metals' empty p shells aren't projected on, so their neighbours' counts and shares take in part of that weight.", "The empty d shell of Ca is projected on for the shares, and not for the counts.", "The d shell of Ca is wide enough to take in part of the neighbours' states, so its weight at the Fermi level can be too high.", "These states are calculated without spin–orbit coupling, which would split Au 5d."], "structure": {"cell": {"a": 4.482, "c": 8.595}, "sites": [["Ca", "1a", 0, 0, 0], ["Au", "1b", 0, 0, 0.5], ["Au", "1d", 0.5, 0.5, 0.5], ["Au", "4i", 0, 0.5, 0.2837], ["Ge", "2h", 0.5, 0.5, 0.1424]], "relaxed_in": "r²SCAN", "starting_structure": "a calculated one from the Alexandria database"}, "values": {"filled_shells": {"Au 5d": {"electrons_per_atom": 9.7, "centre_eV": -4.63, "lower_mark_eV": -6.4, "upper_mark_eV": -2.8}, "Ge 4s": {"electrons_per_atom": 1.5, "centre_eV": -9.47, "lower_mark_eV": -11.6, "upper_mark_eV": -2.7}, "Ge 4p": {"electrons_per_atom": 3.3, "centre_eV": -3.99, "lower_mark_eV": -7.6, "upper_mark_eV": -0.7}}, "states_at_the_fermi_level_per_eV_per_atom": 0.29, "mean_states_per_eV_per_atom_in_ranges_from_the_fermi_level": {"−1.5 to 0 eV": 0.33, "−0.3 to 0 eV": 0.29, "0 to 0.3 eV": 0.31, "0 to 1.5 eV": 0.28}, "shares_at_the_fermi_level_percent": {"Ge 4p": 24, "Au 5d": 21, "Ca 3d": 9, "Ge 4s": 7, "the rest": 39}, "states_at_the_fermi_level_per_eV_per_atom_of_its_element": {"Ca 3d": 0.24, "Au 5d": 0.093, "Ge 4s": 0.089, "Ge 4p": 0.32}}, "ground_state": {"method": "r²SCAN", "program": "our DFT code", "energy_above_hull_meV_per_atom": 46, "magnetic_order": "none"}, "notes_on_the_results": {"notes": ["Within 1.5 eV of the Fermi level the density of states, per eV and atom and averaged over about 0.1 eV, is highest (0.45) at −1.40 eV. Within 1.5 eV of the Fermi level it is lowest (0.24) at +0.65 eV."]}, "run_times": {"this_property": ["Our DFT code, r²SCAN single point with density of states, 2 runs (9 atoms, 256 k-points, 1,800-point k-mesh for the density of states): 17 to 18 s each on 16 vCPUs (AMD EPYC).", "Of these, the runs added for the analysis of the shells (methods run: r²SCAN) used 4.8 vCPU-minutes.", "Of these, the runs added for the analysis of the Fermi level (methods run: r²SCAN) used 4.5 vCPU-minutes.", "A calculation may also rest on runs that weren't added for it."]}}